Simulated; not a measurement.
{"what": "the O 1s and Al 2p XPS lines at a defect", "defect": "La in place of Hf", "place": "2.7 Å from the electrode's outer plane at interface 1", "stack": "amorphous HfO₂ between Ti₃AlC(001) electrodes", "series": ["XPS lines: Impurities in place of the oxide's cation at interface 1, in a stack of amorphous HfO₂ between Ti₃AlC(001) electrodes, by the element", "XPS lines: La in place of the oxide's cation at the interface, for amorphous HfO₂ between electrodes, by the electrode"], "model": "The clean cell has 285 atoms and an area of 139 Å², with sides of 11.8 and 11.8 Å. It repeats the electrode and the oxide with no vacuum, so it's a shorted capacitor with two interfaces, whose outer planes of metal are 18.5 Å apart. The electrode is 5 atomic planes of cubic antiperovskite Ti₃AlC(001), ending in its planes of Ti and Al, as a stand-in for TiAlC. It has r²SCAN's lattice. The oxide has its exact formula, with no further oxygen for the electrode. So thin a glass lies partly in layers along the electrodes. The learned potential PET-MAD melted the oxide and cooled it over 19 ps to its bulk's density, with springs that kept the electrode whole and the layers from mixing. r²SCAN took the lowest of 3 such stacks, tried 14 local disturbances on it (none of the last round lowered it by over 0.06 eV), and relaxed its atoms and period. It is one model, and a real interface has many structures. A barrier comes from a straight line through the oxide's inner potentials, extended towards the metal, though in a glass they can bend. ", "method": "XPS binding energies by ΔSCF in VASP 6.6.1, with plane waves to 420 eV and PAW potentials, in the meta-GGA r²SCAN, the meta-GGA LAK and the GGA PBEsol, each self-consistent. A binding energy is the total energy with one core electron taken from one atom, less the ground state's, with the atoms held. The valence electrons relax about the hole. The hole is spherical and has no spin, and the other core electrons are frozen, so there are no multiplets, spin–orbit splittings, satellites or widths. The structures were relaxed beforehand in our DFT code's r²SCAN. The runs have the one k-point (¼, ¼, 0), 0.2 eV of Gaussian smearing and no spin. The electron goes to the Fermi level, so the cell stays neutral. The hole's periodic images are removed by this study's own model of a Gaussian charge between grounded plates, with the oxide's calculated optical permittivity. The metal's electrons screen the hole, partly on its own atom, whose gain is counted in the bands within about 1 eV of the Fermi level. Holes are made only in the metal and within about 5.5 Å of it, since in so small a cell a further one and its images can pull the oxide's conduction band down to the Fermi level. The defect has the lowest form that a search found near its site, from starts that were built by rule or proposed by learned potentials. It's named as it was built, and its bonds show what it became. Only a few of the added and near atoms have a hole. Most near ones were picked for a bond to an added atom or for the largest change of their potential in our DFT code, so they aren't typical. The Fermi level sets its charge. Its own images are removed by that model too, with the static permittivity and a charge that is fitted to the far atoms' levels. The PAW files are Al_GW, C, Hf_sv_GW, La, O and Ti_sv. Where mixing didn't settle, a run went on by direct minimisation, and any error from FEXCP is that first try's.", "known_errors": "Against measurements, this study's HSE06 values (r²SCAN's at metals) were off on average by 0.32 eV (28.4%) in 55 shifts of atoms at interfaces or defects (with the right sign in 50 of the 51 of 0.3 eV or more), 0.33 eV (12.1%) in 16 shifts between layers (with the right sign in 16 of the 16 of 0.3 eV or more) and 0.42 eV (42% of a typical shift of 1 eV) in 38 lines counted from another element's or from a metal's Fermi level. Our marks are 25% with nine right signs in ten for each of the first two groups, and 0.5 eV for the third. By those, the first misses. Without GeO₂'s values, whose miss led us to change Ge's PAW file, the first group was 0.29 eV (26.6%) off, and the first misses. 49 more measured values have no calculated one. A measured peak's assignment to a bonding is itself often inferred, and some were measured on another shell, as Ga's and Ge's 3d. Of the shifts in the first two groups, O's 12 were 0.50 eV (32.1%) off. As a test of the frozen core, HSE06's shifts between gas molecules were set against all-electron ΔSCF in PySCF: O 1s was, on average over 15 shifts, 0.02 eV (1%) off; Al 2p was, on average over 2 shifts, 0.15 eV (12%) off. The oxide's binding energies include this model's interface dipole, and are probably too high: against 18 measurements, such stacks' barriers for electrons in our DFT code's HSE06 were 0.8 eV off on average (25%) with oxidised interfaces and 1.3 eV (42%) with stoichiometric ones, mostly too low. In r²SCAN, in two stacks on Ru, a 4 × 4 mesh of k-points lowered the metal's line by 0.12 to 0.13 eV, which can be most of a metal atom's shift, and six of the oxide's by up to 0.06 eV (6% of a shift of 1 eV). In four stacks, twice the area moved eight of the oxide's lines by −0.07 to +0.12 eV. It raised most those whose hole draws part of an electron into the oxide, as happens where the barrier is low. ", "notes": ["No hole was made on La, as in tests that pulled its empty 4f shell under the filled levels, and didn't converge.", "With spin, our DFT code's r²SCAN gives some of the clean stack's atoms moments of up to 0.6 μB, which these runs lack."], "conventions": "A shift is positive where the binding energy is higher, and counts from a layer's mean line in the clean stack: O 1s from that of the amorphous HfO₂ and Al 2p from that of the electrode. A mean line is that of the layer's regular inner atoms, with their mean initial state and the mean screening of up to three of them. In the oxide they are those 3 to 5.5 Å from the metal, which screens them more than it would a thick film, and so unevenly that this zero is uncertain by a few tenths of an eV. A shift's initial-state part is that of the core's Kohn–Sham level in the ground state, and its final-state part is the rest, which comes from how the hole is screened. Each binding energy is calculated as a difference from the same line in a gas, and put on an absolute scale by the measured O 1s at 539.9 eV in H₂O (as given in Huang, J. Chem. Theory Comput., 20, 7990, 2024) and Al 2p at 79.33 eV in Al(C₅H₇O₂)₃ (as given in Schaaf, Lawrence Berkeley Laboratory preprint LBL-4176, 1975, on an old scale that is probably about 0.2 eV low). A shift uses no measured value. Bader charges are our DFT code's, in r²SCAN, without the hole. Atoms keep their numbers in the clean stack. A depth counts from the plane that divides two layers, which an interface's own atoms can lie on either side of. Added atoms follow the last. A change is an atom's binding energy with the defect, less its own in the clean stack. Places in Å count from the defect's centre, with z across the layers.", "mean_lines_of_the_clean_stack": [{"line": "Al 2p", "layer": "electrode", "inner_atoms": 8, "of_which_a_hole_counts_in_the_mean": 1, "shift_eV": "the zero", "Al 2p binding energy from the Fermi level, eV": {"r²SCAN": 72.15, "LAK": 72.19, "PBEsol": 72.46}, "standard_deviation_of_their_initial_state_shifts_in_PBEsol_eV": 0.05}, {"line": "O 1s", "layer": "amorphous HfO₂", "inner_atoms": 40, "of_which_a_hole_counts_in_the_mean": 3, "shift_eV": "the zero", "O 1s binding energy from the Fermi level, eV": {"r²SCAN": 531.42, "LAK": 531.39, "PBEsol": 531.46}, "standard_deviation_of_their_initial_state_shifts_in_PBEsol_eV": 0.31, "part of the line that is screening by the other layers, in the continuum model, eV": -0.3}], "the_same_atoms_in_the_clean_stack": [{"atom": "O179", "place": "2.1 Å into the amorphous HfO₂ from the electrode's outer plane at interface 1", "bonds_angstrom": {"Ti88": 2.048, "Hf170": 2.18, "Hf113": 2.191, "Hf137": 2.208}, "bader_charge": -1.43, "O 1s shift, eV": {"r²SCAN": 0.21, "LAK": 0.18, "PBEsol": 0.24}, "parts_of_PBEsol's_shift_eV": {"initial_state": 0.64, "final_state": -0.4}, "O 1s binding energy from the Fermi level, eV": {"r²SCAN": 531.63, "LAK": 531.57, "PBEsol": 531.7}, "its_gain_of_electrons_with_the_hole_in_r²SCAN": 0.0}, {"atom": "Al87", "place": "in the electrode's outer plane at interface 1", "bonds_angstrom": {"Ti59": 2.727, "Ti68": 2.735, "Hf142": 2.763, "Ti69": 2.827, "Ti81": 2.848, "Ti67": 2.859, "Ti88": 2.885, "Ti82": 2.888, "Hf170": 3.017}, "bader_charge": -1.34, "Al 2p shift, eV": {"r²SCAN": -0.52, "LAK": -0.55, "PBEsol": -0.47}, "parts_of_PBEsol's_shift_eV": {"initial_state": -0.42, "final_state": -0.05}, "Al 2p binding energy from the Fermi level, eV": {"r²SCAN": 71.63, "LAK": 71.64, "PBEsol": 71.99}}, {"atom": "O269", "place": "3.2 Å into the amorphous HfO₂ from the electrode's outer plane at interface 1", "bonds_angstrom": {"Hf170": 2.008, "Hf142": 2.047, "Hf108": 2.297, "Hf264": 2.555}, "bader_charge": -1.34, "O 1s shift, eV": {"r²SCAN": -0.04, "LAK": -0.05, "PBEsol": 0.0}, "parts_of_PBEsol's_shift_eV": {"initial_state": 0.27, "final_state": -0.27}, "O 1s binding energy from the Fermi level, eV": {"r²SCAN": 531.38, "LAK": 531.34, "PBEsol": 531.47}, "its_gain_of_electrons_with_the_hole_in_r²SCAN": 0.0}], "with_the_defect": [{"place": "2.7 Å into the amorphous HfO₂ from the electrode's outer plane at interface 1", "new_bonds_angstrom": {"Al87–La286": 3.18, "O117–La286": 2.54, "O145–La286": 2.35, "O179–La286": 2.51, "O201–La286": 2.31, "O263–La286": 3.09, "O269–La286": 2.28}, "atoms_with_a_hole": [{"atom": "O179", "which": "bonded to the added La", "place": "2.1 Å into the amorphous HfO₂ from the electrode's outer plane at interface 1", "bonds_angstrom": {"Ti88": 2.039, "Hf113": 2.115, "Hf137": 2.204, "La286": 2.509}, "bader_charge": -1.41, "O 1s shift, eV": {"r²SCAN": -0.13, "LAK": -0.16, "PBEsol": -0.08}, "parts_of_PBEsol's_shift_eV": {"initial_state": 0.29, "final_state": -0.37}, "O 1s binding energy from the Fermi level, eV": {"r²SCAN": 531.3, "LAK": 531.24, "PBEsol": 531.38}, "its_gain_of_electrons_with_the_hole_in_r²SCAN": -0.01, "change_eV": {"r²SCAN": -0.33, "LAK": -0.34, "PBEsol": -0.32}, "parts_of_PBEsol's_change_eV": {"initial_state": -0.34, "final_state": 0.02}}, {"atom": "Al87", "which": "bonded to the added La", "place": "in the electrode's outer plane at interface 1", "bonds_angstrom": {"Ti59": 2.694, "Ti68": 2.748, "Hf142": 2.789, "Ti67": 2.821, "Ti69": 2.858, "Ti82": 2.883, "Ti81": 2.932, "Ti88": 3.076, "Ti95": 3.12, "La286": 3.183}, "bader_charge": -1.3, "Al 2p shift, eV": {"r²SCAN": -0.59, "LAK": -0.62, "PBEsol": -0.52}, "parts_of_PBEsol's_shift_eV": {"initial_state": -0.42, "final_state": -0.1}, "Al 2p binding energy from the Fermi level, eV": {"r²SCAN": 71.57, "LAK": 71.56, "PBEsol": 71.94}, "change_eV": {"r²SCAN": -0.07, "LAK": -0.07, "PBEsol": -0.05}, "parts_of_PBEsol's_change_eV": {"initial_state": 0.0, "final_state": -0.05}}, {"atom": "O269", "which": "bonded to the added La", "place": "3.4 Å into the amorphous HfO₂ from the electrode's outer plane at interface 1", "bonds_angstrom": {"Hf142": 2.03, "Hf108": 2.247, "Hf264": 2.272, "La286": 2.282}, "bader_charge": -1.35, "O 1s shift, eV": {"r²SCAN": -0.28, "LAK": -0.31, "PBEsol": -0.22}, "parts_of_PBEsol's_shift_eV": {"initial_state": -0.07, "final_state": -0.15}, "O 1s binding energy from the Fermi level, eV": {"r²SCAN": 531.14, "LAK": 531.09, "PBEsol": 531.25}, "its_gain_of_electrons_with_the_hole_in_r²SCAN": 0.0, "change_eV": {"r²SCAN": -0.24, "LAK": -0.26, "PBEsol": -0.22}, "parts_of_PBEsol's_change_eV": {"initial_state": -0.34, "final_state": 0.12}}], "near_atoms_angstrom": {"La286": [0.0, 0.0, 0.0], "O269": [1.63, -1.42, 0.72], "O201": [-1.52, 1.02, 1.42], "O145": [0.78, 2.05, -0.85], "O179": [-2.18, -1.09, -0.6], "O117": [-0.72, -1.56, 1.87], "O263": [1.49, 2.09, 1.71], "Al87": [0.98, -1.04, -2.85], "O237": [-2.66, 1.99, -0.82], "Hf111": [-0.48, 2.54, 2.25], "Ti81": [1.04, 1.89, -2.71], "Hf142": [2.51, -2.3, -0.89], "Hf239": [-1.59, -0.39, 3.17], "Hf137": [-3.54, 0.37, 0.33], "Ti88": [-2.09, -1.26, -2.63], "O245": [0.07, 0.87, 3.48], "Hf108": [0.57, -3.15, 1.68]}, "PBEsol's initial-state changes of the near atoms' lines, with no hole, eV": {"O269 1s": -0.34, "O201 1s": -0.29, "O145 1s": -0.3, "O179 1s": -0.34, "O117 1s": -0.27, "O263 1s": 0.13, "Al87 2p": 0.0, "O237 1s": -0.02, "Hf111 4f": -0.06, "Ti81 2p": -0.11, "Hf142 4f": -0.07, "Hf239 4f": -0.21, "Hf137 4f": 0.0, "Ti88 2p": 0.07, "O245 1s": -0.03, "Hf108 4f": -0.11}}], "agreement_of_the_functionals_on_the_changes": {"margin": 0.1, "all methods": {"on_each_atom's_sign": {"agree": 2, "disagree": 0, "too_close_to_tell": 1}, "on_each_pair's_order": {"agree": 2, "disagree": 0, "too_close_to_tell": 1}}, "LAK against r²SCAN": {"on_each_atom's_sign": {"agree": 2, "disagree": 0, "too_close_to_tell": 1}, "on_each_pair's_order": {"agree": 2, "disagree": 0, "too_close_to_tell": 1}, "mean_difference": -0.01, "mean_absolute_difference_as_percent_of_the_mean_size": 4.7, "mean_absolute_difference_in_changes_between_atoms_as_percent_of_their_mean_size": 7.7}, "PBEsol against r²SCAN": {"on_each_atom's_sign": {"agree": 2, "disagree": 0, "too_close_to_tell": 1}, "on_each_pair's_order": {"agree": 2, "disagree": 0, "too_close_to_tell": 1}, "mean_difference": 0.0167, "mean_absolute_difference_as_percent_of_the_mean_size": 7.8, "mean_absolute_difference_in_changes_between_atoms_as_percent_of_their_mean_size": 3.8}}, "median minutes for one hole on 32 CPUs, with each functional starting from the last one's orbitals": {"PBEsol": 17.3, "r²SCAN": 12.7, "LAK": 13.6}, "run_times": ["single points of the ground state in VASP, in PBEsol, then r²SCAN, then LAK, 2 runs (285 atoms): 2,540 to 4,732 s each on 32 vCPUs (AMD EPYC, Intel Xeon).", "single points with a core hole in VASP, in PBEsol, then r²SCAN, then LAK, 10 runs (285 atoms): 1,966 to 3,932 s each on 32 vCPUs (AMD EPYC, Intel Xeon)."]}